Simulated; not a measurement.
{"formula": "Ca3LaCo8P8", "space_group": "P4/mmm", "property": "Bader charges", "method": {"name": "r²SCAN, with Bader's analysis of the density", "program": "our DFT code", "known_error": "In our tests on over 100 crystals, our DFT code's and VASP's mean charges of an element differed by 0.01 e in the median, and by about 0.3 e at most, in perchlorates, where our DFT code's match a calculation with all the electrons."}, "notes": ["Sites are numbered by element in the order of the structure's list, and are given only where an element's atoms differ by 0.05 e or more.", "A Bader charge is not an oxidation state: in a salt it's usually smaller, and in an alloy it also counts how the atoms share the space.", "Our own script averages the atoms' charges, and gives any maximum of the density on a bond between two like atoms of a non-metal or metalloid to those atoms.", "Electrons between the atoms, as in an electride, count as an atom's unless the density has a maximum there.", "The remaining notes are on the crystal's structure and ground state.", "r²SCAN puts the magnetic metals Cr, Fe and Co too low in energy beside many of their compounds, so one that has been made can seem unstable, most of all where that element is among its competing phases.", "r²SCAN can give a metal moments that are too large, or that the real one lacks, and can choose the wrong order."], "caution": "The crystal's structure or ground state is in some doubt; see the notes after the results.", "structure": {"cell": {"a": 3.836, "c": 19.719}, "sites": [["Ca", "1a", 0, 0, 0], ["Ca", "2h", 0.5, 0.5, 0.2417], ["La", "1b", 0, 0, 0.5], ["Co", "4i", 0, 0.5, 0.1208], ["Co", "4i", 0, 0.5, 0.362], ["P", "2g", 0, 0, 0.1769], ["P", "2g", 0, 0, 0.3062], ["P", "2h", 0.5, 0.5, 0.0647], ["P", "2h", 0.5, 0.5, 0.4176]], "relaxed_in": "r²SCAN", "starting_structure": "a guess, made by putting other elements into another crystal's structure, and relaxing or resizing it with learned potentials"}, "values": {"mean_charges_e": {"Ca": 1.38, "La": 1.55, "Co": 0.06, "P": -0.78}, "charges_of_unlike_sites_e": {"P1": -0.74, "P2": -0.73, "P3": -0.74, "P4": -0.88}, "mean_basin_volumes_Å3": {"Ca": 11.9, "La": 20.8, "Co": 11.6, "P": 17.6}}, "ground_state": {"method": "r²SCAN", "program": "our DFT code", "energy_above_hull_meV_per_atom": 1, "magnetic_order": "ferromagnetic", "kind_of_order_is_decided_in_this_method": false}, "notes_on_the_results": {"notes": ["The remaining notes are on the crystal's structure and ground state.", "The magnetic order is undecided, since the lowest states are too close to rank with confidence."]}, "run_times": {"this_property": ["Our DFT code, r²SCAN single point with Bader charges (20 atoms, 324 k-points, spin-polarised): 52 s on 16 vCPUs (AMD EPYC)."]}}